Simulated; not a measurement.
{"formula": "Ho3WB7", "space_group": "Cmcm", "property": "optical response and colour of a metal", "method": {"name": "r²SCAN", "program": "our DFT code", "known_error": "In our tests on 21 metals, its reflectance near 633 nm missed the measured one by 4 percentage points in the median, but by 19 to 28 in copper, TiN and AuAl₂, and in an earlier test by 38 in VN."}, "notes": ["The spectrum is that of independent particles, without local fields or spin–orbit coupling. The free electrons' damping isn't calculated, but taken as 0.1 eV. The transitions between bands are smeared by 0.1 eV, and their lifetimes, which would smooth peaks and dips, are left out.", "A reflectance is a flat surface's at normal incidence, and the colour is that of its mirror reflection in daylight. They and ε are means over polarisations. The film is free-standing and has that mean ε, and the sunlight is AM1.5G. The sphere is far smaller than the wavelength, and a value for a range is a mean over photon energy.", "The 4f electrons of Ho are held in the core, so every transition from or to them is missing.", "The lowest plasmon is taken as the first energy at which ε₁ rises through zero with an ε₂ under 2, or under 5 if that zero is sharp. The strongest peak of energy loss can lie far higher. Over 8 eV ε₁ often grazes zero, so the plasmon can be many eV wide, and another zero could have counted. Its energy hasn't been tested against measurement.", "The remaining notes are on the crystal's structure and ground state.", "Ho is calculated as trivalent, with its 4f electrons held in the core, so their moment and levels are left out. Its PAW file is pslibrary's, regenerated with an added f projector that was set by agreement with VASP.", "The ground state's values with spin–orbit coupling are our DFT code's without it, plus the changes that VASP finds in r²SCAN, since our DFT code can't add it with our PAW files that hold 4f electrons in the core."], "values": {"unscreened_plasma_energy_of_free_electrons_eV": 1.65, "least_unscreened_plasma_energy_over_polarisations_eV": 1.48, "polarisation_of_plasmon_and_onset": "along a", "lowest_plasmon_eV": 19.34, "interband_onset_eV": null, "reflectance_percent": {"450 nm": 42, "550 nm": 42, "633 nm": 41, "650 nm": 41}, "permittivity_at_633_nm": {"ε1": 7.7, "ε2": 13}, "interband_ε2": {"0.5 eV": 58, "0.75 eV": 26, "1 eV": 24, "1.25 eV": 20, "1.5 eV": 17, "2 eV": 13, "3 eV": 11, "5 eV": 8.8}, "colour_CIELAB": {"L*": 71, "a*": -1, "b*": 1, "C*": 1}, "sunlight_absorbed_by_an_opaque_piece_percent": 53, "daylight_through_a_10_nm_film_percent": 31, "width_of_hyperbolic_range_eV": 0.0, "absorption_of_a_small_sphere_in_water_um2_per_um3": {"400 to 700 nm": 13, "700 to 1350 nm": 6.5}, "mean_interband_ε2_from_800_to_2500_nm": 26}, "structure": {"cell": {"a": 3.447, "b": 15.884, "c": 9.436}, "sites": [["Ho", "4c", 0, 0.244, 0.25], ["Ho", "8f", 0, 0.1068, 0.56], ["W", "4c", 0, 0.0534, 0.25], ["B", "4c", 0, 0.4549, 0.25], ["B", "8f", 0, 0.2723, 0.5337], ["B", "8f", 0, 0.3652, 0.6472], ["B", "8f", 0, 0.4806, 0.5919]], "relaxed_in": "r²SCAN", "starting_structure": "a calculated one from the Materials Project"}, "ground_state": {"method": "r²SCAN", "program": "our DFT code", "energy_above_hull_meV_per_atom": 0, "magnetic_order_without_4f_moments": "none"}, "notes_on_the_results": {"notes": ["The free electrons' plasma energy is 1.65 eV (1.9 along a, 1.5 along b and 1.5 along c). The plasmon is given for light polarised along a, where the crystal conducts best. That polarisation's ε₁ first rises through zero at 0.11 eV, but with an ε₂ of 257 that is too damped to count as a plasmon. The lowest zero that is sharp, or has little loss, is the plasmon at 19.34 eV.", "For light polarised along a, the ε₂ of the transitions between bands is already over 1 at 0.3 eV, the lowest energy that is looked at, so no onset is given. A clear window, in which it stays under 1 just above the plasmon, is looked for only where the plasmon lies under 5 eV.", "At 633 nm, depending on the polarisation, it reflects 40% along a, 39% along b and 44% along c, a contrast of 6 points by the unrounded values.", "The absorption of a small sphere of it in water has no strong, clear peak between 0.5 and 5 eV, but rises to 38 μm² per μm³ by 5 eV. The sphere's plasmon needs ε₁ near −3.5 and a small ε₂.", "From 0.42 eV to 1.35 eV, ε₁ is negative for one polarisation and positive for another, and that is the widest of several such stretches. But to count as hyperbolic it has to be larger in size than ε₂ in both, and no such range is 0.05 eV wide. Within that stretch it comes nearest at 0.68 eV, where ε is −23 + 43i along a, 13 + 22i along b and −0.27 + 32i along c."]}, "run_times": {"this_property": ["Our DFT code, r²SCAN single point with independent-particle optics (22 atoms, 240 k-points, 124 empty bands): 24 min on 16 vCPUs (AMD EPYC)."]}}